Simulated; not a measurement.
{"material": "P-6m2 TaN(10-10) on Cmcm FeAl₆(001)", "family": "joints between two conductors", "design": {"substrate": "FeAl6", "film": "TaN P-6m2", "fit": 1}, "method": "One abrupt interface between two stoichiometric slabs in vacuum, at 0 K, with the film strained to the substrate. Indices are on the axes of each space group's standard setting. Each crystal was relaxed beforehand in r²SCAN+rVV10 in VASP. The learned potential PET-MAD ranked its faces and endings, and with D3 chose the arrangement, and but for magnetic metals and some other magnets set the film's thinning and inner displacements and each slab's far face, which DFT holds as they are. r²SCAN+rVV10 in our DFT code (PAW, 480 eV, dipole correction) relaxed up to 6 Å on each side of the interface, and the same atoms of each slab alone, for up to three pairs of endings. The values are those of the pair with the highest work of separation less the cost of its two cuts, which is the potential's less what the bare slabs gain in DFT.", "check_against_measurements": {"summary": "The works were compared with published values for 30 pairs. The 6 pairs of solid elements, whose values rest on estimated surface energies, were 0.27 J/m² off (root mean square), but the 24 of a metal on a carbide, nitride or boride, mostly measured as liquid drops and then raised by 28% (the median by which the solid metals' calculated surface energies exceed their liquids' measured surface tensions), were 1.3 J/m² too high on average, and their differences hardly beat predicting none (1.15 against 1.26 J/m²). The work functions of 41 faces, nearly all of elements, were 0.31 eV off, and 0.11 eV too low on average. Works between other compounds, and the distance, are unchecked. About a fifth of the library was added after this comparison: most of its magnets, ordered alloys and semimetals, every crystal of over 24 atoms, and those with Pr, Nd or a noble gas.", "properties": {"work of separation": {"bar": "missed, with an error in a change of 1.18 J/m², against a bar of 0.45 and 1.44 for predicting no change", "least_change_taken_as_resolved": "1.45 J/m²"}, "contact potential": {"bar": "missed, with an error in a change of 0.41 eV, against a bar of 0.30 and 0.82 for predicting no change", "least_change_taken_as_resolved": "0.45 eV"}}}, "warnings": ["Nothing tests how far the two crystals would react in time, or whether this interface could be grown. Other faces, endings or oxygen contents can give very different values."], "caution": "Some of these results are doubtful; see the notes after them.", "substrate": {"formula": "FeAl6", "space_group": "Cmcm", "lattice_lengths_A": [7.368, 6.39, 8.665], "face": "(001)", "cells_in_the_ending": 1, "outer_planes_before_relaxing": "Al, FeAl₂ at 1.3 Å, Al at 2.6 Å", "on_the_relaxed_bare_face": "each element's outermost atom lies at a depth of 0.0 Å for Al and 1.4 Å for Fe", "bare_work_function_eV": 4.46}, "film": {"formula": "TaN", "space_group": "P-6m2", "lattice_lengths_A": [2.931, 2.931, 2.881], "face": "(10-10)", "cells_in_the_ending": 1, "outer_planes_before_relaxing": "N, Ta at 0.8 Å, N at 2.5 Å", "on_the_relaxed_bare_face": "each element's outermost atom lies at a depth of 0.0 Å for N and 0.6 Å for Ta", "note": "The lattice lengths are the unstrained crystal's, and the bare levels the strained film's.", "bare_work_function_eV": 5.41}, "fit": "14 cells of TaN(10-10) on 5 of FeAl₆(001), with [1-21-6] along [010], in 117.7 Å² and 245 atoms; the film is strained by +1.2% and −1.6% in the plane and +0.1% along its normal", "values": {"work_of_separation_J_per_m2": 1.99, "shortest_distance_across_A": 1.81, "contact_potential_eV": 0.95}, "standard_errors": {"work_of_separation_J_per_m2": 0.03, "contact_potential_eV": 0.09, "shortest_distance_across_A": 0.03}, "definitions": {"work_of_separation_J_per_m2": "The energy to part the interface into two relaxed slabs, with the film still strained.", "shortest_distance_across_A": "The shortest distance between an atom of the substrate and one of the film.", "contact_potential_eV": "The film's work function less the substrate's, on the bare faces that join.", "standard_errors": "Rough allowances for tied endings, a field in a slab, charge in r²SCAN's bands or a semimetal's gap on the k-mesh. They aren't statistical, and leave out the method's own error."}, "search": ["the learned potential PET-MAD, with D3's dispersion, relaxed 30 placings of 3 pairs of endings, and has a work of separation of 2.02 J/m² for this one", "FeAl₆ ends, before relaxing and in one cell of its face, in Al, FeAl₂ at 1.3 Å, Al at 2.6 Å", "TaN ends, before relaxing and in one cell of its face, in N, Ta at 0.8 Å, N at 2.5 Å"], "other_endings": ["in the same DFT with FeAl₆ ending in Al₂, Al at 0.9 Å, FeAl₂ at 2.2 Å, which ranks 0.04 J/m² behind: contact potential +0.77 eV and work of separation 1.93 J/m², with a bare work function of 4.64 eV for FeAl₆ and N–Al nearest across (its joined cell's furthest atom, of Al, moved 1.82 Å; less sure, for a rearranged joined cell)", "in the same DFT with FeAl₆ ending in Al, Al₂ at 0.9 Å, Al at 1.7 Å, which ranks 0.33 J/m² behind: contact potential +1.27 eV and work of separation 1.74 J/m², with a bare work function of 4.14 eV for FeAl₆ and N–Al nearest across (its joined cell's furthest atom, of Al, moved 1.36 Å; less sure, for a rearranged joined cell)", "another pair of endings ties with the first, in this ranking or in the potential's alone, so its values could have come first"], "bonding": "shortest distance across 1.81 Å (N–Fe, the film's atom first); contacts within 1.17 times their covalent radii and 0.7 Å of both atoms' shortest: N–Fe 2.5 per nm² at 1.81–2.06 Å, N–Al 9.3 per nm² at 1.84–2.01 Å", "structure": {"cell_A": [[-4.187, 4.828, 0.0], [-16.009, -9.655, 0.0], [0.0, 0.0, 38.4]], "symbols": "Al Al Al Fe Al Al Al Al Al Al Fe Al Al Al Al Al Al Fe Al Al Al Al Al Al Fe Al Al Al Al Al Al Fe Al Al Al Al Al Al Fe Al Al Al Al Al Al Fe Al Al Al Al Al Al Fe Al Al Al Al Al Al Fe Al Al Al Al Al Al Fe Al Al Al Al Al Al Fe Al Al Al Al Al Al Fe Al Al Al Al Al Al Fe Al Al Al Al Al Al Fe Al Al Al Al Al Al Fe Al Al Al Ta N Ta N Ta N Ta N Ta N Ta N Ta N Ta N Ta N Ta N Ta N Ta N Ta N Ta N Ta N Ta N Ta N Ta N Ta N Ta N Ta N Ta N Ta N Ta N Ta N Ta N Ta N Ta N Ta N Ta N Ta N Ta N Ta N Ta N Ta N Ta N Ta N Ta N Ta N Ta N Ta N Ta N Ta N Ta N Ta N Ta N Ta N Ta N Ta N Ta N Ta N Ta N Ta N Ta N Ta N Ta N Ta N Ta N Ta N Ta N Ta N Ta N Ta N Ta N Ta N Ta N Ta N Ta N Ta N Ta N", "substrate_atoms": 105, "positions_from_the_learned_potential_A": [[-14.33, -4.41, 7.11], [-11.02, -0.83, 7.0], [-12.06, -3.12, 7.73], [-10.7, -4.67, 9.25], [-12.48, -0.58, 9.37], [-14.53, -2.33, 9.03], [-12.02, -3.13, 10.44], [-10.71, -0.89, 11.37], [-14.44, -3.92, 11.38], [-13.15, -1.7, 12.23], [-10.28, -5.01, 13.54], [-12.68, -4.3, 13.54], [-10.65, -2.54, 13.54], [-13.04, -1.61, 14.85], [-14.5, -3.9, 15.49], [-10.56, -1.19, 16.11], [-11.98, -3.38, 16.3], [-10.82, -4.87, 17.69], [-12.72, -0.49, 18.61], [-14.15, -2.29, 17.41], [-12.55, -3.75, 18.82], [-9.46, -4.41, 7.11], [-6.14, -0.83, 7.0], [-7.18, -3.12, 7.73], [-10.01, 0.16, 9.25], [-7.61, -0.58, 9.37], [-9.66, -2.33, 9.03], [-7.14, -3.13, 10.44], [-5.83, -0.89, 11.37], [-9.57, -3.92, 11.38], [-8.28, -1.7, 12.23], [-9.59, -0.18, 13.54], [-7.8, -4.3, 13.54], [-5.77, -2.54, 13.54], [-8.19, -1.74, 14.87], [-9.48, -3.97, 15.84], [-6.15, -0.88, 16.69], [-6.91, -3.51, 16.32], [-10.19, -0.02, 18.34], [-7.72, 0.13, 18.68], [-9.96, -2.71, 18.57], [-7.0, -2.67, 18.74], [-8.77, 0.42, 7.11], [-5.45, 3.99, 7.0], [-6.49, 1.71, 7.73], [-5.13, 0.16, 9.25], [-2.73, -0.58, 9.37], [-4.78, -2.33, 9.03], [-6.45, 1.7, 10.44], [-5.14, 3.93, 11.37], [-8.88, 0.91, 11.38], [-3.4, -1.7, 12.23], [-4.72, -0.18, 13.54], [-7.11, 0.53, 13.54], [-5.08, 2.29, 13.54], [-3.52, -1.71, 14.97], [-8.61, 0.63, 16.02], [-5.11, 3.89, 15.64], [-6.52, 1.91, 17.03], [-4.87, 0.73, 18.32], [-2.78, -0.17, 17.37], [-4.31, -1.82, 18.67], [-5.3, 3.36, 18.84], [-3.89, 0.42, 7.11], [-16.58, -5.66, 7.0], [-1.61, 1.71, 7.73], [-0.25, 0.16, 9.25], [-18.05, -5.41, 9.37], [-4.09, 2.49, 9.03], [-1.57, 1.7, 10.44], [-16.28, -5.72, 11.37], [-4.0, 0.91, 11.38], [-2.71, 3.12, 12.23], [-4.03, 4.64, 13.54], [-2.23, 0.53, 13.54], [-16.22, -7.37, 13.54], [-2.71, 3.06, 14.77], [-4.37, 0.88, 15.65], [-16.36, -5.6, 15.89], [-17.21, -8.01, 16.15], [-16.1, -9.39, 17.66], [-18.06, -5.11, 18.63], [-3.45, 2.71, 17.33], [-1.59, 1.68, 18.78], [-19.21, -4.41, 7.11], [-11.71, -5.66, 7.0], [-16.93, -3.12, 7.73], [-15.57, -4.67, 9.25], [-13.17, -5.41, 9.37], [-15.22, -7.16, 9.03], [-16.89, -3.13, 10.44], [-11.4, -5.72, 11.37], [-15.13, -8.75, 11.38], [-13.84, -6.53, 12.23], [-15.16, -5.01, 13.54], [-17.55, -4.3, 13.54], [-15.53, -2.54, 13.54], [-13.87, -6.6, 14.86], [-19.03, -4.15, 15.7], [-11.4, -5.84, 15.61], [-16.95, -3.22, 16.91], [-15.46, -4.41, 18.38], [-13.56, -5.51, 17.29], [-15.07, -7.24, 18.57], [-11.89, -6.65, 18.85], [-2.85, -0.02, 31.4], [-5.27, 3.77, 30.56], [-1.41, 0.32, 28.87], [-3.83, 4.11, 28.03], [-2.85, -0.02, 26.34], [-5.27, 3.77, 25.5], [-1.4, 0.32, 23.8], [-3.82, 4.11, 22.97], [-15.96, -9.02, 21.21], [-5.29, 3.7, 20.63], [-5.73, -0.71, 31.4], [-3.96, -1.75, 30.56], [-4.29, -0.37, 28.87], [-2.52, -1.4, 28.03], [-5.74, -0.71, 26.34], [-3.96, -1.75, 25.5], [-4.3, -0.37, 23.8], [-2.53, -1.41, 22.98], [-2.88, -0.05, 21.26], [-3.97, -1.78, 20.54], [-8.62, -1.4, 31.4], [-6.85, -2.44, 30.56], [-7.18, -1.06, 28.87], [-5.41, -2.09, 28.03], [-8.62, -1.4, 26.34], [-6.85, -2.44, 25.5], [-7.18, -1.06, 23.81], [-5.41, -2.09, 22.97], [-5.72, -0.71, 21.24], [-6.87, -2.41, 20.59], [-3.5, 2.74, 31.4], [-1.73, 1.7, 30.56], [-18.07, -6.57, 28.87], [-16.3, -7.61, 28.03], [-3.5, 2.74, 26.34], [-1.73, 1.7, 25.5], [-18.06, -6.58, 23.8], [-16.29, -7.62, 22.96], [-16.6, -6.24, 21.23], [-1.76, 1.67, 20.61], [-6.38, 2.05, 31.4], [-4.62, 1.01, 30.56], [-4.94, 2.39, 28.87], [-3.18, 1.36, 28.03], [-6.39, 2.05, 26.34], [-4.62, 1.01, 25.5], [-4.94, 2.39, 23.81], [-3.18, 1.34, 22.98], [-3.5, 2.71, 21.29], [-4.63, 0.99, 20.48], [-9.27, 1.36, 31.4], [-7.5, 0.32, 30.56], [-7.83, 1.7, 28.87], [-6.06, 0.67, 28.03], [-9.27, 1.36, 26.34], [-7.5, 0.32, 25.5], [-7.83, 1.7, 23.81], [-6.06, 0.66, 22.98], [-6.39, 2.01, 21.28], [-7.5, 0.31, 20.56], [-7.97, -4.16, 31.4], [-10.39, -0.37, 30.56], [-6.53, -3.82, 28.87], [-8.95, -0.02, 28.03], [-7.97, -4.16, 26.34], [-10.39, -0.37, 25.5], [-6.53, -3.81, 23.8], [-8.95, -0.02, 22.97], [-9.29, 1.35, 21.23], [-10.38, -0.33, 20.49], [-10.85, -4.85, 31.4], [-13.27, -1.06, 30.56], [-9.41, -4.51, 28.87], [-11.83, -0.71, 28.03], [-10.86, -4.85, 26.34], [-13.27, -1.06, 25.5], [-9.41, -4.5, 23.8], [-11.83, -0.7, 22.98], [-7.96, -4.14, 21.27], [-13.21, -1.02, 20.5], [-13.74, -5.54, 31.4], [-11.97, -6.57, 30.56], [-12.3, -5.2, 28.87], [-10.53, -6.23, 28.03], [-13.74, -5.54, 26.34], [-11.97, -6.57, 25.5], [-12.29, -5.19, 23.8], [-10.52, -6.22, 22.96], [-10.82, -4.83, 21.2], [-11.99, -6.58, 20.65], [-16.62, -6.23, 31.4], [-14.85, -7.26, 30.56], [-15.18, -5.88, 28.87], [-13.41, -6.92, 28.03], [-16.63, -6.23, 26.34], [-14.85, -7.26, 25.5], [-15.18, -5.89, 23.8], [-13.42, -6.92, 22.98], [-13.77, -5.53, 21.26], [-14.83, -7.28, 20.5], [-11.5, -2.09, 31.4], [-9.73, -3.13, 30.56], [-10.06, -1.75, 28.87], [-8.3, -2.78, 28.03], [-11.51, -2.09, 26.34], [-9.73, -3.13, 25.5], [-10.06, -1.74, 23.8], [-8.3, -2.77, 22.98], [-8.64, -1.38, 21.26], [-9.73, -3.06, 20.51], [-14.39, -2.78, 31.4], [-12.62, -3.82, 30.56], [-12.95, -2.44, 28.87], [-11.18, -3.47, 28.03], [-14.39, -2.78, 26.34], [-12.62, -3.81, 25.5], [-12.94, -2.43, 23.8], [-11.17, -3.47, 22.97], [-11.49, -2.06, 21.26], [-12.63, -3.79, 20.64], [-17.27, -3.47, 31.4], [-15.5, -4.51, 30.56], [-15.83, -3.13, 28.87], [-14.07, -4.16, 28.03], [-17.28, -3.47, 26.34], [-15.51, -4.5, 25.5], [-15.83, -3.12, 23.8], [-14.07, -4.16, 22.98], [-14.39, -2.77, 21.27], [-15.49, -4.49, 20.49], [-15.97, -8.99, 31.4], [-18.39, -5.2, 30.56], [-14.53, -8.64, 28.87], [-16.95, -4.85, 28.03], [-15.97, -8.99, 26.34], [-18.39, -5.19, 25.5], [-14.53, -8.65, 23.8], [-16.95, -4.86, 22.97], [-17.26, -3.49, 21.26], [-18.36, -5.22, 20.54]], "relaxed_positions_A": [[-14.33, -4.41, 7.11], [-11.02, -0.83, 7.0], [-12.06, -3.12, 7.73], [-10.7, -4.67, 9.25], [-12.48, -0.58, 9.37], [-14.53, -2.33, 9.03], [-12.02, -3.13, 10.44], [-10.71, -0.89, 11.37], [-14.44, -3.92, 11.38], [-13.15, -1.7, 12.23], [-10.28, -5.01, 13.54], [-12.68, -4.3, 13.54], [-10.65, -2.54, 13.54], [-13.0, -1.6, 14.92], [-14.21, -3.97, 15.46], [-10.88, -0.57, 16.93], [-11.94, -3.0, 16.88], [-11.07, -4.97, 17.86], [-13.22, -0.84, 19.0], [-14.59, -2.57, 17.53], [-12.86, -3.9, 19.1], [-9.46, -4.41, 7.11], [-6.14, -0.83, 7.0], [-7.18, -3.12, 7.73], [-10.01, 0.16, 9.25], [-7.61, -0.58, 9.37], [-9.66, -2.33, 9.03], [-7.14, -3.13, 10.44], [-5.83, -0.89, 11.37], [-9.57, -3.92, 11.38], [-8.28, -1.7, 12.23], [-9.59, -0.18, 13.54], [-7.8, -4.3, 13.54], [-5.77, -2.54, 13.54], [-8.7, -1.71, 15.06], [-9.44, -4.09, 16.16], [-6.46, -0.85, 17.71], [-6.86, -2.94, 16.18], [-10.81, -0.74, 19.29], [-8.61, 0.04, 18.97], [-10.23, -3.04, 19.05], [-6.96, -3.24, 19.0], [-8.77, 0.42, 7.11], [-5.45, 3.99, 7.0], [-6.49, 1.71, 7.73], [-5.13, 0.16, 9.25], [-2.73, -0.58, 9.37], [-4.78, -2.33, 9.03], [-6.45, 1.7, 10.44], [-5.14, 3.93, 11.37], [-8.88, 0.91, 11.38], [-3.4, -1.7, 12.23], [-4.72, -0.18, 13.54], [-7.11, 0.53, 13.54], [-5.08, 2.29, 13.54], [-3.48, -1.65, 15.01], [-8.73, 0.81, 15.76], [-5.19, 3.93, 15.68], [-6.85, 1.7, 17.53], [-4.69, 0.77, 18.79], [-2.9, -0.27, 17.35], [-4.37, -1.76, 19.01], [-5.39, 3.35, 19.07], [-3.89, 0.42, 7.11], [-16.58, -5.66, 7.0], [-1.61, 1.71, 7.73], [-0.25, 0.16, 9.25], [-18.05, -5.41, 9.37], [-4.09, 2.49, 9.03], [-1.57, 1.7, 10.44], [-16.28, -5.72, 11.37], [-4.0, 0.91, 11.38], [-2.71, 3.12, 12.23], [-4.03, 4.64, 13.54], [-2.23, 0.53, 13.54], [-16.22, -7.37, 13.54], [-2.75, 2.98, 14.86], [-4.96, 0.7, 15.79], [-16.38, -5.32, 15.8], [-17.18, -7.56, 16.75], [-16.24, -9.41, 17.77], [-18.41, -5.39, 19.0], [-3.69, 2.59, 17.39], [-2.07, 1.33, 19.08], [-19.21, -4.41, 7.11], [-11.71, -5.66, 7.0], [-16.93, -3.12, 7.73], [-15.57, -4.67, 9.25], [-13.17, -5.41, 9.37], [-15.22, -7.16, 9.03], [-16.89, -3.13, 10.44], [-11.4, -5.72, 11.37], [-15.13, -8.75, 11.38], [-13.84, -6.53, 12.23], [-15.16, -5.01, 13.54], [-17.55, -4.3, 13.54], [-15.53, -2.54, 13.54], [-13.88, -6.63, 14.95], [-19.27, -4.07, 15.65], [-11.54, -5.64, 15.66], [-17.6, -3.5, 17.47], [-15.89, -4.6, 18.94], [-13.93, -5.62, 17.52], [-15.49, -7.28, 18.95], [-12.15, -6.74, 19.11], [-3.18, -0.23, 31.73], [-5.6, 3.56, 30.9], [-1.74, 0.11, 29.21], [-4.16, 3.9, 28.36], [-3.18, -0.23, 26.68], [-5.6, 3.56, 25.83], [-1.73, 0.11, 24.13], [-4.15, 3.9, 23.27], [-16.29, -9.21, 21.57], [-5.61, 3.53, 20.91], [-6.06, -0.92, 31.73], [-4.3, -1.96, 30.9], [-4.62, -0.58, 29.21], [-2.86, -1.61, 28.36], [-6.07, -0.92, 26.68], [-4.3, -1.96, 25.83], [-4.62, -0.58, 24.12], [-2.86, -1.61, 23.28], [-3.21, -0.24, 21.57], [-4.29, -1.96, 20.88], [-8.95, -1.61, 31.73], [-7.18, -2.65, 30.9], [-7.51, -1.27, 29.21], [-5.74, -2.3, 28.36], [-8.95, -1.61, 26.68], [-7.18, -2.65, 25.83], [-7.5, -1.27, 24.13], [-5.74, -2.3, 23.28], [-6.08, -0.91, 21.55], [-7.16, -2.64, 20.84], [-3.83, 2.53, 31.73], [-2.06, 1.49, 30.9], [-18.4, -6.78, 29.21], [-16.63, -7.82, 28.36], [-3.83, 2.53, 26.68], [-2.06, 1.49, 25.83], [-18.4, -6.79, 24.13], [-16.62, -7.82, 23.27], [-16.93, -6.42, 21.57], [-2.04, 1.49, 20.92], [-6.71, 1.84, 31.73], [-4.95, 0.8, 30.9], [-5.27, 2.18, 29.21], [-3.51, 1.15, 28.36], [-6.72, 1.84, 26.68], [-4.95, 0.8, 25.83], [-5.27, 2.18, 24.13], [-3.51, 1.14, 23.28], [-3.84, 2.5, 21.58], [-4.96, 0.79, 20.83], [-9.6, 1.15, 31.73], [-7.83, 0.11, 30.9], [-8.16, 1.49, 29.21], [-6.39, 0.46, 28.36], [-9.6, 1.15, 26.68], [-7.83, 0.11, 25.83], [-8.15, 1.49, 24.13], [-6.39, 0.45, 23.26], [-6.72, 1.81, 21.58], [-7.86, 0.12, 20.83], [-8.3, -4.37, 31.73], [-10.72, -0.58, 30.9], [-6.86, -4.03, 29.21], [-9.28, -0.23, 28.36], [-8.3, -4.37, 26.68], [-10.72, -0.58, 25.83], [-6.85, -4.02, 24.15], [-9.26, -0.23, 23.31], [-9.61, 1.13, 21.61], [-10.72, -0.59, 21.1], [-11.18, -5.06, 31.73], [-13.6, -1.27, 30.9], [-9.74, -4.72, 29.21], [-12.16, -0.92, 28.36], [-11.19, -5.06, 26.68], [-13.6, -1.27, 25.83], [-9.74, -4.71, 24.15], [-12.17, -0.92, 23.32], [-8.28, -4.38, 21.61], [-13.62, -1.26, 20.9], [-14.07, -5.75, 31.73], [-12.3, -6.78, 30.9], [-12.63, -5.41, 29.21], [-10.86, -6.44, 28.36], [-14.07, -5.75, 26.68], [-12.3, -6.78, 25.83], [-12.63, -5.4, 24.14], [-10.86, -6.43, 23.3], [-11.16, -5.04, 21.6], [-12.32, -6.76, 20.94], [-16.95, -6.44, 31.73], [-15.19, -7.47, 30.9], [-15.51, -6.1, 29.21], [-13.75, -7.13, 28.36], [-16.96, -6.44, 26.68], [-15.19, -7.47, 25.83], [-15.52, -6.1, 24.13], [-13.75, -7.13, 23.28], [-14.09, -5.73, 21.59], [-15.18, -7.47, 20.85], [-11.83, -2.3, 31.73], [-10.07, -3.34, 30.9], [-10.39, -1.96, 29.21], [-8.63, -2.99, 28.36], [-11.84, -2.3, 26.68], [-10.07, -3.34, 25.83], [-10.39, -1.96, 24.15], [-8.62, -2.99, 23.3], [-8.96, -1.61, 21.59], [-10.06, -3.34, 20.94], [-14.72, -2.99, 31.73], [-12.95, -4.03, 30.9], [-13.28, -2.65, 29.21], [-11.51, -3.68, 28.36], [-14.72, -2.99, 26.68], [-12.95, -4.03, 25.83], [-13.28, -2.65, 24.15], [-11.51, -3.68, 23.31], [-11.83, -2.28, 21.62], [-12.96, -4.01, 20.94], [-17.6, -3.68, 31.73], [-15.84, -4.72, 30.9], [-16.16, -3.34, 29.21], [-14.4, -4.37, 28.36], [-17.61, -3.68, 26.68], [-15.84, -4.71, 25.83], [-16.17, -3.33, 24.13], [-14.4, -4.37, 23.29], [-14.72, -2.98, 21.6], [-15.83, -4.69, 20.88], [-16.3, -9.2, 31.73], [-18.72, -5.41, 30.9], [-14.86, -8.85, 29.21], [-17.28, -5.06, 28.36], [-16.31, -9.2, 26.68], [-18.72, -5.4, 25.83], [-14.86, -8.85, 24.13], [-17.28, -5.06, 23.28], [-17.59, -3.68, 21.57], [-18.72, -5.43, 20.88]], "largest_force_eV_per_A": 0.033}, "notes_on_the_results": {"warnings": ["The joined cell has rearranged, moving an atom of Al in FeAl₆ by 2.1 Å, and another search could end elsewhere."]}, "run_times": ["structure search with the learned potential PET-MAD and D3 (245 atoms): 482 s on 16 vCPUs (AMD EPYC).", "r²SCAN+rVV10 relaxation of a slab in our DFT code, 10 runs (105 to 245 atoms): 114 to 3,852 s each on 16 vCPUs (Intel Xeon).", "r²SCAN+rVV10 single point of a slab in our DFT code, 3 runs (245 atoms): 288 to 606 s each on 60 vCPUs (Intel Xeon).", "r²SCAN+rVV10 single point of a slab in our DFT code, 4 runs (105 to 140 atoms): 93 to 223 s each on 16 vCPUs (Intel Xeon)."]}